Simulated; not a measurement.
{"formula": "ZnGa8", "space_group": "I4/mmm", "property": "electric field gradients and quadrupole couplings", "method": {"name": "r²SCAN", "program": "dft", "known_error": "In our tests on 74 crystals, 83 quadrupole couplings of various elements lay typically 10% from the measured ones, and within 25% four times in five, though small ones can be far off."}, "notes": ["The gradients are for atoms at rest. Vzz is the tensor's principal value of largest size. A coupling is the size of eQVzz/h, for the isotope's tabulated quadrupole moment Q (Stone, IAEA, INDC(NDS)-0833, 2021). A site's number counts its element's sites in the structure's order."], "caution": "Some of these results are doubtful; see the notes after them.", "values": {"sites": {"Zn": {"Vzz_1e21_V_per_m2": -3.13, "asymmetry": 0.0, "isotope": "67Zn", "quadrupole_coupling_size_MHz": 9.23, "highest_NQR_line_MHz": 2.77}, "Ga1": {"Vzz_1e21_V_per_m2": -3.21, "asymmetry": 0.19, "Vzz_axis": "along c (towards a neighbouring Ga)", "isotope": "69Ga", "quadrupole_coupling_size_MHz": 13.3, "highest_NQR_line_MHz": 6.68}, "Ga2": {"Vzz_1e21_V_per_m2": -2.91, "asymmetry": 0.05, "Vzz_axis": "along c (towards a neighbouring Ga)", "isotope": "69Ga", "quadrupole_coupling_size_MHz": 12.0, "highest_NQR_line_MHz": 6.02}}}, "structure": {"cell": {"a": 10.981, "c": 2.665}, "sites": [["Zn", "2a", 0, 0, 0], ["Ga", "8h", 0.3365, 0.3365, 0], ["Ga", "8i", 0.3314, 0, 0]], "relaxed_in": "r²SCAN", "starting_structure": "a calculated one from the Alexandria database"}, "ground_state": {"method": "r²SCAN", "program": "dft", "energy_above_hull_meV_per_atom": 149, "magnetic_order": "none"}, "notes_on_the_results": {"notes": ["At Ga1, a coarser mesh of k-points changes the gradient by 5%.", "At Ga2, a coarser mesh of k-points changes the gradient by 5%.", "By Löwdin's projections, Ga1's p orbital along the axis of Vzz holds 0.69 electrons, and the two across it 0.64 each on average; Ga2's p orbital along the axis of Vzz holds 0.65 electrons, and the two across it 0.58 each on average. These counts move charge from anions to cations, so they compare only between sites with like neighbours, and to about 0.03 electron. In our tests an imbalance of under 0.2 electron followed the gradient poorly.", "At Zn, a coarser mesh of k-points may change the gradient by up to a quarter, or by 0.04 × 10²¹ V/m² where it is small.", "The remaining notes are on the crystal's structure and ground state.", "The crystal's relaxation moved far from the starting structure.", "Another structure of this formula, one from Alexandria in space group I4/mmm too but with its atoms arranged differently, lies 10 meV per atom below the crystal."]}, "run_times": {"this_property": ["r²SCAN single point with electric field gradients, 2 runs (9 atoms): 8 s (1,536 k-points) and 21 s (2,560 k-points) on 16 vCPUs (Intel Xeon).", "r²SCAN single point (9 atoms, 648 k-points): 55 s on 4 vCPUs (Intel Xeon).", "Together these used 11 vCPU-minutes."]}}